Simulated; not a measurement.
{"formula": "LaZnFe2O6", "space_group": "Pm", "property": "effective masses", "method": {"name": "r²SCAN+U without spin–orbit coupling or phonons, as the bare bands' conductivity masses, averaged over each edge's carriers at 300 K", "program": "The DFT code and BoltzTraP2 26.3.1", "known_error": "We have no test on magnets, whose masses depend strongly on the functional and the U."}, "notes": ["A carrier's mass is the harmonic mean over directions.", "The distance to the next band is the least at one k-point, among the states within 0.1 eV of the edge.", "The moments are held in their order, which a real crystal may have lost at 300 K. Another order, even of nearly the same energy, can halve or double a heavy mass.", "These masses can depend strongly on the U, and with the same U two codes differed by a quarter in one of our tests. Real carriers in such a crystal may hop as small polarons, which are left out.", "The remaining notes are on the crystal's structure and ground state.", "In our tests on oxides, the gap in r²SCAN with a U missed measured ones by 0.5 eV on average, and was about as often too wide as too narrow.", "r²SCAN+U can choose the wrong magnetic order, or give one to a crystal that really has none."], "caution": "Some of these results are doubtful; see the notes after them.", "structure": {"cell": {"a": 5.275, "b": 7.667, "c": 5.566, "beta": 93.4}, "sites": [["La", "1a", 0, 0, 0], ["La", "1b", 0.4925, 0.5, 0.4787], ["Zn", "1a", 0.4994, 0, 0.406], ["Zn", "1b", 0.9833, 0.5, 0.9103], ["Fe", "2c", 0.4912, 0.2558, 0.9989], ["Fe", "2c", 0.9888, 0.2455, 0.5013], ["O", "1a", 0.561, 0, 0.03], ["O", "1a", 0.8569, 0, 0.518], ["O", "1b", 0.0531, 0.5, 0.5311], ["O", "1b", 0.3457, 0.5, 0.0271], ["O", "2c", 0.24, 0.207, 0.7706], ["O", "2c", 0.2679, 0.1949, 0.2913], ["O", "2c", 0.7433, 0.3077, 0.7717], ["O", "2c", 0.7512, 0.2998, 0.2339]], "relaxed_in": "r²SCAN+U (U = 2.5 eV on Fe)", "starting_structure": "a calculated one from the Alexandria database"}, "values": {"electron_mass_mₑ": 0.56, "electron_masses_by_direction_mₑ": {"at 2° from [101]": 0.28, "along [10−1]": 1.1, "along b": 1.2}, "electron_density_of_states_mass_mₑ": 1.0, "effective_density_of_conduction_states_at_300_K_per_cm3": 2.7e+19, "distance_to_the_next_conduction_band_of_its_spin_eV": 0.0, "hole_mass_mₑ": 0.64, "hole_masses_by_direction_mₑ": {"along [101]": 0.25, "at 2° from [10−1]": 2.0, "along b": 3.7}, "hole_density_of_states_mass_mₑ": 1.2, "effective_density_of_valence_states_at_300_K_per_cm3": 3.2e+19, "distance_to_the_next_valence_band_of_its_spin_eV": 0.01}, "ground_state": {"method": "r²SCAN+U", "program": "dft", "energy_above_hull_meV_per_atom": 122, "magnetic_order": "antiferromagnetic"}, "notes_on_the_results": {"notes": ["Two bands of one spin meet at the conduction bottom, to within 5 meV.", "The gap of these bands, 0.24 eV, is well under HSE06's, 0.91, but HSE06 can overstate the gaps of such compounds, so either may be the nearer.", "The real crystal may be a metal, without these band edges.", "The magnetic cell is twice as large as the crystal's primitive cell. That folds the bands, so the next band can be the same one, brought from another wavevector.", "The remaining notes are on the crystal's structure and ground state.", "The crystal's relaxation began in space group Pmn2_1 with 20 atoms in the primitive cell, and didn't keep that symmetry.", "Against the structure on which the magnetic orders were first compared, the lowest one's relaxation strains the crystal by up to 3.1% and shifts atoms by up to 0.52 Å."]}, "run_times": {"this_property": ["r²SCAN+U single point with band energies, 9 runs (40 atoms, 90 k-points, spin-polarised): from 54 s (bands at 1 k-point) to 9.1 min (bands at 160 k-points) on 16 vCPUs (Intel Xeon), summing to 42 min.", "BoltzTraP2, band interpolation and Boltzmann transport (40 atoms, 16 bands, 800 irreducible k-points): 36 s on 4 vCPUs (AMD EPYC).", "Together these used 11 vCPU-hours."]}}